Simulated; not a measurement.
{"formula": "NaCeP2Se6", "space_group": "P2_1/c", "property": "band gap", "method": {"name": "HSE06, without phonons or spin–orbit coupling", "program": "dft", "known_error": "We have no test on such magnets, and in our tests on 44 magnetic insulators of 3d metals HSE06 missed the measured gap by 0.7 eV on average."}, "notes": ["The remaining notes are on the crystal's structure and ground state.", "r²SCAN leaves the 4f electron of trivalent Ce at the Fermi level, which can make an insulator a metal. A partly filled 4f shell has several states in r²SCAN, and a calculation can end in one that is up to 0.1 eV per atom above the lowest.", "r²SCAN+rVV10 can choose the wrong magnetic order, or give one to a crystal that really has none."], "caution": "The crystal's structure or ground state is in some doubt; see the notes after the results.", "structure": {"cell": {"a": 12.112, "b": 7.681, "c": 11.686, "beta": 111.77}, "sites": [["Na", "4e", 0.1426, 0.1097, 0.3767], ["Ce", "4e", 0.3422, 0.6075, 0.5877], ["P", "4e", 0.1918, 0.6125, 0.2465], ["P", "4e", 0.3187, 0.0996, 0.7479], ["Se", "4e", 0.0833, 0.5015, 0.3392], ["Se", "4e", 0.1123, 0.7, 0.0557], ["Se", "4e", 0.2042, 0.2065, 0.1257], ["Se", "4e", 0.3079, 0.6785, 0.8525], ["Se", "4e", 0.4054, 0.1957, 0.9374], ["Se", "4e", 0.4488, 0.5261, 0.183]], "relaxed_in": "r²SCAN+rVV10", "starting_structure": "a measured one from the Crystallography Open Database"}, "values": {"band_gap_eV": 2.91, "gap_type": "direct", "valence_top_at": "Γ", "conduction_bottom_at": "Γ", "least_direct_gap_eV": 2.91}, "ground_state": {"method": "r²SCAN+rVV10", "program": "dft", "energy_above_hull_meV_per_atom": 0, "band_gap_eV": 0.98, "magnetic_order": "ferromagnetic", "kind_of_order_is_decided_in_this_method": false}, "notes_on_the_results": {"notes": ["Both edges belong to the majority spin.", "The remaining notes are on the crystal's structure and ground state.", "The magnetic order is undecided, since the lowest states are too close to rank with confidence."]}, "run_times": {"this_property": ["HSE06 single point with band energies (40 atoms, 9 k-points, bands at 3 k-points, spin-polarised): 68 min on 32 vCPUs (AMD EPYC)."]}}